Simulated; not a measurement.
{"formula": "La2TiS5", "space_group": "Pnma", "property": "band gap under pressure", "method": {"name": "r²SCAN, from cells of slightly less and more volume with the shape and atoms relaxed, at 0 K", "program": "dft", "known_error": "In our tests of r²SCAN on nine mostly stiff crystals without moments, the gap's dE/d ln V was on average 1.0 eV from the measured one and its dE/dP 7 meV per GPa, though a soft crystal's error per GPa can be many times that."}, "caution": "Some of these results are doubtful; see the notes after them.", "values": {"gap_slope_with_pressure_meV_per_GPa": null, "gap_slope_with_log_volume_eV": null, "least_direct_gap_slope_with_log_volume_eV": null, "hydrostatic_bulk_modulus_GPa": 86.7}, "structure": {"cell": {"a": 11.31, "b": 8.161, "c": 7.338}, "sites": [["La", "8d", 0.1696, 0.0017, 0.0733], ["Ti", "4c", 0.0096, 0.25, 0.5744], ["S", "4c", 0.0077, 0.25, 0.933], ["S", "4c", 0.1907, 0.25, 0.3771], ["S", "4c", 0.2988, 0.25, 0.859], ["S", "8d", 0.0633, 0.5304, 0.6775]], "relaxed_in": "r²SCAN", "starting_structure": "a calculated one from the Alexandria database"}, "ground_state": {"method": "r²SCAN", "program": "dft", "energy_above_hull_meV_per_atom": 17, "band_gap_eV": 1.04, "magnetic_order": "none"}, "notes_on_the_results": {"notes": ["With 2% less and more volume (steps of 0.02 in ln V), and the shape and atoms relaxed, the pressure changes by +1.81 and −1.66 GPa, which is a bulk modulus of 86.7 GPa. Each 1% of volume changes a by 0.38%, b by 0.21% and c by 0.41%.", "The r²SCAN gap changes by −12 meV when squeezed and by −3 meV when stretched. Those make no single slope. The squeezed side alone gives a dE/d ln V of 0.60 eV and the stretched side −0.17, and neither counts as a result.", "The least direct gap changes by −12 meV when squeezed and by −3 meV when stretched. Those make no single slope. The squeezed side alone gives a dE/d ln V of 0.60 eV and the stretched side −0.17, and neither counts as a result.", "The remaining notes are on the crystal's structure and ground state.", "At its size, the gap in r²SCAN is typically 20 to 40% too narrow, by our tests, and can be under half the real one."]}, "run_times": {"this_property": ["r²SCAN relaxation in a fixed cell, 6 runs (32 atoms, 72 k-points): from 26 s (5 steps) to 60 s (3 steps) on 16 vCPUs, summing to 4.0 min.", "r²SCAN single point with band energies, 3 runs (32 atoms, 18 k-points, bands at 42 k-points): 22 to 32 s each on 16 vCPUs, summing to 76 s.", "Together these used 84 vCPU-minutes."]}}